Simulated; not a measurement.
{"step": "CHC(CF3)O* → CF3CO* + CH*", "face": "Ir(211)", "about": "Part of a network of reactions for the thermal atomic layer deposition of Ir on itself. The slab was cut from the crystal at rev-vdW-DF2's lattice (a = 3.859 Å), and is 8.5 Å thick, with its lowest 50% of atoms held. It has (111) terraces three atoms wide, between (100) steps. In rev-vdW-DF2's tests of this slab with Cl, CO and an adatom, a finer k-mesh than the energies' moved an energy of adsorption by up to 0.008 eV (0.4%), a wider cell (where the site was the same) by 0.009 eV (0.5%), and more held layers by 0.02 eV (1.2%), where the percentages are of those energies' mean size.", "method": "Plane-wave PAW DFT in our DFT code. rev-vdW-DF2 made the structures and vibrations, from starts that learned potentials proposed, and r²SCAN+rVV10, optB88-vdW and RPBE are single points on those structures. optB88-vdW is close kin to rev-vdW-DF2, so their agreement shows little, and RPBE has no dispersion, so it binds large fragments too weakly. A star marks what is adsorbed. Each fragment is alone in its cell on a clean face, where a film that grows is crowded and rough. Energies are electronic, with no zero-point energy unless they say so. The slab is Ir72, with its lowest 36 atoms held, in a cell of 1.09 nm² by 25 Å, with a dipole correction. Its k-mesh is 2×2 shifted for structures and 3×3 shifted for energies, which are extrapolated from a Gaussian smearing of 0.2 eV. Each energy had a search for lower electronic states. rev-vdW-DF2's also tested for a magnet, and the other methods have spin only where it found one. Wavenumbers are with the slab held still, so by the reduced mass the stretch of a bond to one of its atoms is too low, by up to about half where that atom is much the lighter. Reactants and products are each at their lowest found, and apart, from runs that aren't among those timed here. Atoms count as bonded within 1.22 times the sum of their covalent radii plus 0.1 Å, and hollows of different stacking aren't told apart.", "search": "The learned potential PET-MAD began 18 scans and 40 guesses with the bonds half made, and refined the lowest, which it also tried at 24 other places. Another learned potential climbed from 32 copies of the lowest tops. DFT tried 3 of the lowest paths, and a lower one may exist. Moves between sites and conformers are taken to be faster than the step. One calculator jumped between all these structures, which is the likely cause of any warning on its trajectory's energy.", "known_errors": ["Against 15 barriers of small molecules on Ru, Rh, Ir and NiAl, derived from measurements (three are those of functionals that match molecular beams, one of them RPBE), the mean absolute error was 0.41 eV (46% of the mean size) in rev-vdW-DF2, 0.50 (55%) in r²SCAN+rVV10, 0.35 (39%) in optB88-vdW and 0.16 (18%) in RPBE. On average rev-vdW-DF2 put the 7 from the gas 0.56 eV (77%) too low, the 5 splittings on the surface 0.29 eV (31%) too low and the 3 recombinations 0.28 eV (22%) too high. In rev-vdW-DF2, 29 differences between them of over 0.2 eV (0.87 on average) were 58% off, and 86% had the right sign. So rev-vdW-DF2 missed our pass mark (0.2 eV and 25%, with differences under 50% off and 85% right in sign). RPBE met it. Trends between faces are barely tested. No measured case had a halogen, a precursor or a large ligand, or was on Mo or a silicide.", "A random 162 steps were searched again on PET-MAD alone, about three times as hard and from another seed. In rev-vdW-DF2 its top was over 0.1 eV lower (about 14% of a typical barrier) in 24, and that much higher in 11. Only 10 of the lower ones were converged saddles that lead to the products, and those were at most 0.5 eV lower.", "As a test of the program alone, VASP made r²SCAN+rVV10 single points on the same structures for 1099 steps of smaller fragments without spin. Its barriers differed from our DFT code's by a mean 0.004 eV (0.6% of their mean size), and by at most 0.03."], "outcome": "The top is a saddle that was converged on DFT's forces, with a negative curvature along its mode. DFT relaxations from its two sides gave the structures before and after it. Those could stop at 0.05 eV/Å, so either may be a shelf and no true minimum.", "top_above_the_reactants_eV": {"rev-vdW-DF2": 0.89, "r²SCAN+rVV10": 0.89, "optB88-vdW": 0.96, "RPBE": 1.02, "range": "0.13 eV, 14% of their mean size (0.07 eV without RPBE)"}, "reaction_energy_eV": {"rev-vdW-DF2": -0.52, "r²SCAN+rVV10": -0.63, "optB88-vdW": -0.47, "RPBE": -0.51, "range": "0.16 eV, 30% of their mean size (0.16 eV without RPBE)", "signs": "agree"}, "rates": {"about": "By transition-state theory, at kT/h over the highest in free energy of the top and the two sides, with no tunnelling, diffusion or count of equivalent paths. Where two fragments meet, a constant is per site, and is to be multiplied by both coverages. The adsorbate's atoms vibrate harmonically on a rigid slab, with imaginary modes and those under 50 cm⁻¹ raised to that, which understates the entropy of what is loosely bound.", "°C": [200, 300, 400], "forward": {"rev-vdW-DF2_zero_point_change_to_the_top_eV": -0.1, "rev-vdW-DF2_prefactor_over_the_top_at_300_°C_per_s": "6.4e+12", "log10_rate_constant_per_s": {"rev-vdW-DF2": [4.3, 5.9, 7.0], "r²SCAN+rVV10": [4.3, 5.8, 6.9], "optB88-vdW": [3.5, 5.2, 6.4], "RPBE": [2.9, 4.7, 5.9], "range": [1.4, 1.2, 1.1], "range_without_RPBE": [0.8, 0.7, 0.6]}}, "backward": {"rev-vdW-DF2_zero_point_change_to_the_top_eV": -0.02, "rev-vdW-DF2_prefactor_over_the_top_at_300_°C_per_s": "4.4e+12", "log10_rate_constant_per_s": {"rev-vdW-DF2": [-2.1, 0.5, 2.3], "r²SCAN+rVV10": [-3.3, -0.5, 1.4], "optB88-vdW": [-2.4, 0.3, 2.1], "RPBE": [-3.5, -0.7, 1.3], "range": [1.4, 1.2, 1.0], "range_without_RPBE": [1.2, 1.0, 0.9]}}}, "in_rev-vdW-DF2": {"apart": {"CHC(CF3)O*": "C to 2 Ir; O to 1 Ir", "CH*": "C to 3 Ir", "CF3CO*": "O to 1 Ir; C to 1 Ir"}, "along_the_path": {"before": {"eV_against_the_top_on_the_structures_mesh": -0.56, "parting_C1–C3_Å": 1.44, "bonded": "C to 2 Ir; C to 1 Ir; O to 1 Ir"}, "top": {"eV_against_the_top_on_the_structures_mesh": 0.0, "parting_C1–C3_Å": 1.81, "bonded": "C to 3 Ir; C to 1 Ir; O to 1 Ir"}, "after": {"eV_against_the_top_on_the_structures_mesh": -0.88, "parting_C1–C3_Å": 2.98, "bonded": "C to 3 Ir; C to 1 Ir; O to 1 Ir"}}, "at_the_top": {"bonds_to_the_slab_Å": {"C1–Ir(s)": [2.02, 2.14, 2.19], "C3–Ir(s)": [2.02], "O4–Ir(s)": [2.06]}, "own_bonds_Å": {"C1–H2": 1.1, "C1–C3": 1.81, "C3–O4": 1.3, "C3–C5": 1.53, "C5–F6": 1.35, "C5–F7": 1.35, "C5–F8": 1.35}, "bader_charge_e": -0.72, "bader_charges_e": {"C1": -0.41, "H2": 0.13, "C3": 0.62, "O4": -0.98, "C5": 1.77, "F6": -0.64, "F7": -0.61, "F8": -0.62}, "work_function_eV": {"clean": 5.53, "with_it": 5.8}, "d_band_centre_of_the_bonded_atoms_when_clean_eV": -2.09, "largest_move_of_a_slab_atom_Å": 0.11, "wavenumbers_cm-1": "475i 37 54 69 147 183 239 285 391 410 476 485 535 560 625 651 707 895 918 1090 1107 1170 1236 2996", "structure_Å": "C1 0.00 0.00 0.92; H2 -0.16 -0.70 1.75; C3 0.47 1.48 1.86; O4 -0.46 2.38 1.97; C5 1.10 1.09 3.20; F6 2.00 0.08 3.06; F7 0.16 0.68 4.08; F8 1.75 2.15 3.74; Ir(s) -1.17 0.49 -0.65; Ir(s) 0.99 -1.18 -0.63; Ir(s) 1.37 1.40 0.05; Ir(s) -0.83 3.11 0.08"}}, "run_times": ["a search for a fragment's poses with the learned potential PET-MAD (80 atoms): 765 s on 16 vCPUs (Intel Xeon).", "a search for a step's saddles with the learned potential PET-MAD (80 atoms): 1,521 s on 16 vCPUs (AMD EPYC).", "rev-vdW-DF2 search for a saddle and its ends in our DFT code, with the learned potential PET-MAD choosing the steps (80 atoms): 1,454 s on 16 vCPUs (Intel Xeon).", "rev-vdW-DF2 relaxation of a slab in our DFT code (72 atoms): 37 s on 16 vCPUs (AMD EPYC).", "rev-vdW-DF2 single point on a slab in our DFT code, with a search for lower electronic states, 3 runs (72 to 80 atoms): 23 to 498 s each on 16 vCPUs (AMD EPYC, Intel Xeon).", "r²SCAN+rVV10 single point on a slab in our DFT code, with a search for lower electronic states, 2 runs (72 to 80 atoms): 120 to 199 s each on 16 vCPUs (AMD EPYC).", "optB88-vdW single point on a slab in our DFT code, with a search for lower electronic states, 2 runs (72 to 80 atoms): 48 to 54 s each on 16 vCPUs (AMD EPYC).", "RPBE single point on a slab in our DFT code, with a search for lower electronic states, 2 runs (72 to 80 atoms): 37 to 72 s each on 16 vCPUs (AMD EPYC).", "searches for saddles and their ends with a learned potential, and not DFT (80 atoms): 24 s on one shared H100.", "rev-vdW-DF2 force constants of an adsorbate by finite differences in our DFT code, 2 runs (80 atoms): 461 to 663 s each on 16 vCPUs (AMD EPYC)."]}